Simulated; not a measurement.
{"material": "amorphous Nb₃₅Ta₂₄Ti₁₆Te₂₅ oxide", "family": "optical oxide films and glasses", "design": {"base": "Nb", "second": "Te", "second_percent": 25, "third": "Ti", "third_percent": 16, "fourth": "Ta", "fourth_percent": 24}, "nominal_atomic_percent": {"Nb": 10.62, "O": 69.65, "Ta": 7.28, "Te": 7.59, "Ti": 4.86}, "method": "One cell of this glass, which learned potentials quenched from the melt and DFT then relaxed. One cell's values scatter about the glass's. Springs kept the hot anions from pairing. So fast a quench leaves more disorder than a real glass has, and the composition may really crystallise or unmix. VASP then calculated the cells in r²SCAN+rVV10 at one k-point, without spin. A cell counts as relaxed if no force is over 0.15 eV/Å. A learned potential proposes how the ions follow a strain or a field, and directions in which it slides are pinned. That can leave one cell's modulus a fifth too high. The moduli are Voigt's averages, an upper bound. Neighbours are counted within 1.32 times the cation's usual distance to its three nearest anions, and their means are over the cations. The mean bond length averages each kind of bond's median. The formation energy is from the elements' crystals and molecules, whose runs had their own cutoff and k-meshes, with no correction. The electrons' responses are plain r²SCAN's. The spectrum is of independent electrons on a finer mesh, with the empty bands raised by HSE06's shift. Tauc's line is fitted where α is 30,000 to 200,000 per cm, and no gap is given where it ends well below the cells' lowest transitions. The index is at 633 nm, from ε∞ in a finite field, with that spectrum's dispersion.", "check_against_measurements": {"summary": "Against measurements on dense films and bulk glasses of oxides and oxynitrides, this method's mean error, and its root-mean-square error in a change, were: density 1% low and 5% (45 cases); Young's modulus 18% low and 21% (29 cases); index 1% high and 3% (34 cases); dielectric constant κ 3% low and 37% (76 cases); Tauc gap 13% low and 23% (31 cases, and 1 with no value). Over amorphous materials of all sorts, they were 1% high and 2% for 50 bond lengths, and 1% high and 13% for 53 coordination numbers. No formation energy or thermal conductivity was compared.", "properties": {"density": {"bar": "met", "least_change_taken_as_resolved": "12%"}, "Young's modulus": {"bar": "missed, with an error in a change of 21% (23% among films), against a bar of 11% and 64% for predicting no change", "least_change_taken_as_resolved": "26%"}, "refractive index": {"bar": "missed, with an error in a change of 4.1% among films, against a bar of 3.5% and 19% for predicting no change", "least_change_taken_as_resolved": "7%"}, "dielectric constant κ": {"bar": "missed, with an error in a change of 37% (45% among films), against a bar of 15% and 90% for predicting no change", "least_change_taken_as_resolved": "57%"}, "Tauc gap": {"bar": "missed, with an error in a change of 23%, against a bar of 9% and 39% for predicting no change", "least_change_taken_as_resolved": "26%"}, "mean bond length": {"bar": "missed, with an error in a change of 2.7% among films, against a bar of 2% and 22% for predicting no change", "least_change_taken_as_resolved": "4%"}, "mean coordination number": {"bar": "missed, with an error in a change of 13% (15% among films), against a bar of 10% and 69% for predicting no change", "least_change_taken_as_resolved": "17%"}}}, "atoms_in_the_cell": {"Nb": 10, "O": 69, "Ta": 8, "Te": 7, "Ti": 5}, "density_g_per_cm3": 5.576, "youngs_modulus_gpa": 89.808, "mean_coordination": 5.267, "mean_bond_length_angstrom": 1.954, "formation_energy_ev_per_atom": -2.605, "bulk_modulus_gpa": 57.79, "shear_modulus_gpa": 36.184, "failures": [], "structure_from_the_learned_potential": {"cubic_cell_side_angstrom": 11.062, "positions_angstrom": {"Nb": [[10.576, 10.031, 1.885], [5.569, 4.086, 9.234], [2.786, 8.62, 2.421], [6.466, 0.494, 8.544], [0.236, 4.812, 7.053], [0.399, 1.858, 6.151], [8.236, 4.369, 2.374], [5.69, 1.816, 2.528], [3.779, 0.147, 0.122], [8.618, 3.15, 8.562]], "O": [[10.369, 7.905, 2.233], [7.986, 3.565, 4.303], [6.278, 5.756, 2.54], [0.484, 11.045, 6.639], [8.143, 1.39, 7.429], [5.015, 10.387, 5.232], [3.838, 5.818, 4.277], [7.769, 0.08, 9.866], [10.142, 0.564, 0.878], [4.287, 8.574, 8.663], [1.941, 1.813, 7.753], [1.269, 9.413, 1.499], [3.894, 9.554, 0.849], [0.218, 0.531, 9.213], [1.48, 4.446, 8.557], [2.487, 0.964, 1.326], [6.965, 8.322, 4.154], [6.391, 0.057, 2.652], [7.912, 0.059, 5.104], [9.999, 8.121, 4.894], [4.771, 7.771, 5.67], [6.101, 1.921, 4.731], [10.482, 2.788, 7.496], [3.385, 10.853, 7.083], [5.35, 6.066, 8.978], [9.879, 5.106, 5.837], [5.137, 0.169, 9.737], [2.796, 10.202, 3.443], [5.413, 4.53, 0.145], [4.569, 7.921, 2.866], [6.239, 9.926, 7.544], [7.902, 3.665, 6.706], [2.393, 7.058, 1.293], [8.587, 7.414, 9.736], [4.065, 1.331, 3.582], [3.863, 3.16, 9.376], [2.071, 4.284, 0.258], [10.218, 7.491, 7.596], [10.944, 6.589, 10.319], [0.359, 5.314, 1.721], [2.614, 0.17, 9.75], [1.103, 6.315, 6.261], [1.133, 3.667, 5.873], [9.855, 4.784, 8.636], [7.872, 6.769, 6.387], [0.353, 0.135, 3.198], [8.684, 5.212, 0.768], [6.133, 5.424, 5.186], [4.627, 3.559, 2.748], [9.873, 1.855, 5.143], [4.973, 1.503, 0.871], [1.1, 9.047, 8.894], [7.601, 4.664, 9.404], [9.349, 2.174, 9.935], [2.748, 6.554, 9.828], [8.89, 9.953, 2.768], [9.536, 9.817, 8.622], [2.628, 8.587, 6.6], [7.123, 2.922, 1.912], [3.517, 5.629, 6.746], [6.696, 2.491, 9.178], [1.397, 2.834, 2.929], [1.941, 7.668, 3.922], [10.125, 9.426, 11.003], [8.712, 5.925, 3.616], [2.27, 1.384, 5.17], [5.446, 4.1, 7.393], [5.358, 1.433, 7.079], [9.812, 3.421, 2.52]], "Ta": [[2.087, 0.945, 3.211], [4.54, 9.25, 6.847], [2.711, 7.021, 5.585], [1.62, 10.713, 8.144], [10.411, 8.34, 9.386], [9.665, 0.185, 10.103], [4.336, 0.998, 5.574], [7.942, 1.939, 5.537]], "Te": [[4.449, 7.308, 10.032], [10.554, 6.714, 3.616], [4.532, 4.466, 5.667], [0.415, 3.432, 1.44], [1.995, 2.841, 9.399], [4.621, 5.125, 1.76], [8.928, 8.301, 6.463]], "Ti": [[9.034, 5.779, 10.08], [5.669, 7.081, 4.01], [7.401, 10.073, 3.723], [8.091, 5.072, 5.502], [1.503, 6.049, 0.143]]}}, "structure_relaxed_by_dft": {"cubic_cell_side_angstrom": 11.117, "positions_angstrom": {"Nb": [[10.622, 10.057, 1.862], [5.611, 4.151, 9.313], [2.815, 8.64, 2.414], [6.443, 0.549, 8.57], [0.242, 4.832, 7.102], [0.399, 1.867, 6.205], [8.236, 4.411, 2.398], [5.722, 1.817, 2.583], [3.781, 0.154, 0.134], [8.651, 3.174, 8.58]], "O": [[10.373, 7.917, 2.249], [8.007, 3.603, 4.337], [6.338, 5.723, 2.566], [0.486, 11.113, 6.68], [8.129, 1.409, 7.432], [4.987, 10.459, 5.265], [3.899, 5.839, 4.331], [7.785, 0.071, 9.836], [10.153, 0.526, 0.853], [4.316, 8.593, 8.674], [1.926, 1.839, 7.803], [1.246, 9.376, 1.529], [3.892, 9.593, 0.825], [0.205, 0.524, 9.264], [1.469, 4.453, 8.607], [2.475, 0.97, 1.315], [6.994, 8.375, 4.179], [6.446, 0.063, 2.699], [7.929, 0.068, 5.121], [10.09, 8.126, 4.93], [4.792, 7.839, 5.674], [6.111, 1.921, 4.758], [10.507, 2.807, 7.534], [3.367, 10.915, 7.123], [5.403, 6.132, 9.149], [9.938, 5.139, 5.888], [5.143, 0.233, 9.807], [2.803, 10.242, 3.403], [5.425, 4.477, 0.19], [4.615, 7.912, 2.852], [6.213, 10.039, 7.567], [7.948, 3.692, 6.73], [2.479, 7.078, 1.236], [8.679, 7.425, 9.788], [4.064, 1.322, 3.595], [3.881, 3.224, 9.369], [2.081, 4.297, 0.195], [10.313, 7.517, 7.635], [11.036, 6.616, 10.352], [0.419, 5.334, 1.724], [2.627, 0.185, 9.798], [1.127, 6.32, 6.271], [1.136, 3.673, 5.924], [9.896, 4.81, 8.678], [7.965, 6.824, 6.415], [0.366, 0.121, 3.156], [8.743, 5.217, 0.789], [6.188, 5.486, 5.245], [4.679, 3.571, 2.812], [9.919, 1.858, 5.193], [4.979, 1.48, 0.94], [1.123, 9.104, 8.946], [7.648, 4.69, 9.474], [9.365, 2.148, 9.925], [2.748, 6.593, 9.813], [8.972, 9.997, 2.819], [9.587, 9.832, 8.67], [2.637, 8.623, 6.605], [7.153, 2.942, 1.954], [3.558, 5.679, 6.791], [6.725, 2.536, 9.202], [1.386, 2.836, 2.93], [2.0, 7.679, 3.912], [10.188, 9.447, 11.037], [8.766, 5.957, 3.655], [2.255, 1.369, 5.179], [5.524, 4.214, 7.464], [5.321, 1.483, 7.115], [9.864, 3.49, 2.558]], "Ta": [[2.087, 0.947, 3.201], [4.525, 9.318, 6.867], [2.73, 7.044, 5.604], [1.618, 10.794, 8.202], [10.506, 8.359, 9.437], [9.68, 0.16, 10.118], [4.318, 1.026, 5.594], [7.983, 1.951, 5.554]], "Te": [[4.411, 7.389, 10.091], [10.6, 6.744, 3.626], [4.604, 4.521, 5.742], [0.37, 3.46, 1.477], [2.03, 2.877, 9.463], [4.669, 5.115, 1.802], [9.037, 8.335, 6.503]], "Ti": [[9.093, 5.788, 10.14], [5.693, 7.134, 4.053], [7.469, 10.119, 3.742], [8.156, 5.115, 5.533], [1.54, 6.06, 0.11]]}}, "run_times": ["melt and quench on the learned potential PET-MAD-S 1.6 (with VASP's single points, to correct its pressure), 6 runs (99 to 102 atoms): 4,351 to 4,945 s each on 4 vCPUs (Intel Xeon).", "r²SCAN+rVV10 relaxation in VASP, 6 runs (99 to 102 atoms): 612 to 1,989 s each on 16 vCPUs (AMD EPYC).", "r²SCAN response to a field in VASP, 4 runs (99 to 102 atoms): 2,238 to 4,232 s each on 16 vCPUs (AMD EPYC).", "r²SCAN+rVV10 force constants in VASP, 4 runs (99 to 102 atoms): 625 to 738 s each on 16 vCPUs (AMD EPYC, Intel Xeon).", "r²SCAN+rVV10 elastic constants in VASP, 6 runs (99 to 102 atoms): 1,153 to 1,522 s each on 16 vCPUs (AMD EPYC).", "HSE06 levels in VASP, 4 runs (99 to 102 atoms): 243 to 388 s each on 16 vCPUs (AMD EPYC).", "r²SCAN optical spectrum in VASP, 4 runs (99 to 102 atoms): 880 to 1,411 s each on 16 vCPUs (AMD EPYC)."]}